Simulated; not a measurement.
{"formula": "RbPuP2S7", "space_group": "P2_1/c", "property": "orbital make-up of the electronic states", "method": {"name": "r²SCAN, with Löwdin's projections of the states", "program": "our DFT code", "known_error": "In our tests on 61 crystals, our DFT code and VASP agreed within 0.05 eV on a centre and 1 point on a share nine times in ten, but another choice of orbitals often changes a share by 10 to 60% of itself, and typically moves a centre by 0.1 eV, or by 0.3 for an early metal's d and 0.7 for a metal's p."}, "notes": ["Our DFT code projects the states on free atoms' orbitals, made orthogonal by Löwdin's method, and our own script averages over energy, so counts and shares are approximate.", "A shell's centre is the mean energy of the middle 80% of its filled states, over all its element's atoms, and its marks are the means around their 10% and 90% points. Its count includes its share of the bonds, so a formally empty shell has one too.", "Energies are from the valence-band top, and states are counted down to −12 eV, or −17 for Rb 4p, Pu 6d, P 3p and S 3p. A shell may have gaps between its marks, so its centre is a mean and needn't be a level. Weight in a distant band can pull a mark far out, and the centre too.", "In reality the 5f states of Pu are much changed by spin–orbit coupling and by correlation, which are left out, so their figures are only a rough guide.", "The shares of the highest filled and the lowest empty state are means over any states that are degenerate with them. Those within 0.3 eV can differ, since a flatter band nearby can outweigh that state.", "The rest of the states lies in shells that aren't named, such as most elements' outer s, or in no orbital, as between the atoms. Most metals' empty p shells aren't projected on, so their neighbours' counts and shares take in part of that weight.", "The d shell of Pu is wide enough to take in part of the neighbours' states, so its weight in the filled states can be too high.", "These states are calculated without spin–orbit coupling, which would split Rb 4p.", "The remaining notes are on the crystal's structure and ground state.", "A partly filled 5f shell has several states in r²SCAN, and a calculation can end in one that is up to 0.1 eV per atom above the lowest, with another gap and another ranking of the magnetic orders.", "r²SCAN puts the filled 5f levels of plutonium too high and the empty ones too low, so the real gap may be much wider than r²SCAN's.", "With spin–orbit coupling a gap in r²SCAN is usually too narrow, so it needn't be nearer the real one than the gap without.", "r²SCAN can choose the wrong magnetic order, or give one to a crystal that really has none."], "caution": "The crystal's structure or ground state is in some doubt; see the notes after the results.", "values": {"filled_shells": {"Rb 4p": {"electrons_per_atom": 6.0, "centre_eV": -10.96, "lower_mark_eV": -11.0, "upper_mark_eV": -10.9}, "Pu 6d": {"electrons_per_atom": 1.9, "centre_eV": null, "lower_mark_eV": null, "upper_mark_eV": -1.7}, "Pu 5f": {"electrons_per_atom": 5.3, "centre_eV": -0.66, "lower_mark_eV": -1.8, "upper_mark_eV": -0.1}, "P 3p": {"electrons_per_atom": 2.8, "centre_eV": null, "lower_mark_eV": null, "upper_mark_eV": -4.8}, "S 3p": {"electrons_per_atom": 4.5, "centre_eV": -3.07, "lower_mark_eV": -6.6, "upper_mark_eV": -1.4}}, "shares_within_0.3_eV_of_the_valence_band_top_percent": {"Pu 5f": 91, "S 3p": 7, "Pu 6d": 1, "the rest": 1}, "shares_within_0.3_eV_of_the_conduction_band_bottom_percent": {"Pu 5f": 89, "S 3p": 7, "Pu 6d": 2, "the rest": 2}, "shares_of_the_highest_filled_state_percent": {"Pu 5f": 89, "S 3p": 9, "Pu 6d": 1, "the rest": 1}, "shares_of_the_lowest_empty_state_percent": {"Pu 5f": 92, "S 3p": 4, "Pu 6d": 2, "the rest": 2}, "other_spins_edge_below_the_valence_band_top_eV": 1.04, "other_spins_edge_above_the_conduction_band_bottom_eV": 1.1, "top_and_bottom_have_opposite_spins": false}, "structure": {"cell": {"a": 9.978, "b": 12.496, "c": 9.082, "beta": 90.63}, "sites": [["Rb", "4e", 0.0999, 0.1961, 0.1334], ["Pu", "4e", 0.3627, 0.6406, 0.609], ["P", "4e", 0.2339, 0.6035, 0.9778], ["P", "4e", 0.3155, 0.036, 0.8035], ["S", "4e", 0.1411, 0.5587, 0.79], ["S", "4e", 0.1428, 0.7086, 0.1112], ["S", "4e", 0.1707, 0.525, 0.4314], ["S", "4e", 0.2533, 0.0503, 0.5792], ["S", "4e", 0.3523, 0.1915, 0.8526], ["S", "4e", 0.4147, 0.6673, 0.928], ["S", "4e", 0.4813, 0.5572, 0.3231]], "relaxed_in": "r²SCAN", "starting_structure": "a measured one from the Crystallography Open Database"}, "ground_state": {"method": "r²SCAN", "program": "our DFT code", "energy_above_hull_meV_per_atom": 0, "magnetic_order": "ferromagnetic", "kind_of_order_is_decided_in_this_method": false}, "notes_on_the_results": {"notes": ["Part of Pu 6d lies far down, among the s bands, which pull its lower mark down to −14.0 eV, and can pull its centre too, which comes out at −5.17 eV, so neither is given as a value.", "Part of P 3p lies far down, among the s bands, which pull its lower mark down to −13.7 eV, and can pull its centre too, which comes out at −8.31 eV, so neither is given as a value.", "The highest energy at which Rb 4p holds most of the states is −10.92 eV, and the next band begins 1.20 eV above that.", "The remaining notes are on the crystal's structure and ground state.", "The ground state's moments on plutonium are the spins alone, without the orbital moments that spin–orbit coupling brings. The real moments on plutonium, and their order, may be quite different, or they may vanish.", "The magnetic order is undecided, since the lowest states are too close to rank with confidence.", "The ground state's band edges weren't searched for again with spin–orbit coupling, so its gap with that may be too wide."]}, "run_times": {"this_property": ["Our DFT code, r²SCAN single point with density of states (44 atoms, 36 k-points, 180-point k-mesh for the density of states, spin-polarised): 8.0 min on 16 vCPUs (AMD EPYC)."]}}